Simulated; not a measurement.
{"formula": "Ag3Sn", "space_group": "Fm-3m", "property": "Mössbauer parameters", "of": {"nucleus": "119Sn"}, "method": {"name": "r²SCAN", "program": "dft", "known_error": "In our tests its isomer shifts missed 27 measured ones by 0.12 mm/s on average, and its splittings were typically a quarter off, and too large for tin(II)."}, "notes": ["The parameters are for atoms at rest. Velocities are for the γ ray of 23.87 keV.", "The isomer shift is against CaSnO₃ or SnO₂, from the density at the nucleus by a straight line that is fitted to the measured shifts of 27 sites. How well it ranks similar crystals hasn't been tested.", "The values leave out spin–orbit coupling.", "The remaining notes are on the crystal's structure and ground state.", "r²SCAN puts grey tin, the reference for Sn, about 0.1 eV per atom too far below white tin, the metal (against the real difference in Mehl et al., arXiv:2010.07168). So a metal's formation energy can be about 0.1 eV too high for each Sn atom, as our fit to measured intermetallics also finds, with a wide scatter. That changes its energy above the hull only where elemental Sn is a competing phase."], "caution": "The crystal's structure or ground state is in some doubt; see the notes after the results.", "structure": {"cell": {"a": 6.723}, "sites": [["Ag", "4a", 0, 0, 0], ["Ag", "8c", 0.25, 0.25, 0.25], ["Sn", "4b", 0.5, 0.5, 0.5]], "relaxed_in": "r²SCAN", "starting_structure": "a calculated one from the Alexandria database"}, "values": {"sites": {"Sn": {"isomer_shift_mm_per_s": 2.17, "quadrupole_splitting_mm_per_s": 0}}}, "ground_state": {"method": "r²SCAN", "program": "dft", "energy_above_hull_meV_per_atom": 55, "magnetic_order": "none"}, "notes_on_the_results": {"notes": ["By Löwdin's projections, Sn's valence shell holds 1.67 s and 3.35 p electrons. These counts move charge from anions to cations, so they compare only between sites with like neighbours, and to about 0.03 electron. In a few test crystals an s electron was worth about +3.6 mm/s of shift, and a p electron −0.4.", "The remaining notes are on the crystal's structure and ground state.", "Another structure of this formula, one built by analogy in space group Cmcm, lies 37 meV per atom below the crystal.", "Another structure of this formula, a measured one (COD 9011118) in space group Pmmn, lies 35 meV per atom below the crystal."]}, "run_times": {"this_property": ["r²SCAN single point with electric field gradients, 2 runs (4 atoms): 10 s (17×17×17 k-mesh) and 22 s (24×24×24 k-mesh) on 4 vCPUs (AMD EPYC).", "r²SCAN single point (4 atoms, 14×14×14 k-mesh): 8 s on 4 vCPUs (AMD EPYC).", "Together these used 2.7 vCPU-minutes."]}}